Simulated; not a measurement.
{"step": "Si2H6* → 2 SiH3*", "covered_by": "F*, 21 in the cell, or 16.9 a nm²", "face": "tetragonal MoSi₂(112)", "about": "Part of a network of reactions for the thermal atomic layer deposition of MoSi2 on itself. The slab was cut from the crystal at rev-vdW-DF2's lattice (a = 3.215, c = 7.867 Å), and is 8.3 Å thick, with its lowest 57% of atoms held and Si outermost. In rev-vdW-DF2 it had the lowest surface energy of 19 endings of 9 low-index faces that aren't polar, each in its smallest cell, at chemical potentials midway between those of the film's equilibria with its two neighbouring solids. In rev-vdW-DF2's tests of this slab with Cl, CO and an adatom, a finer k-mesh than the energies' moved an energy of adsorption by up to 0.02 eV (1.8%), a wider cell (where the site was the same) by 0.03 eV (2.3%), and more held layers by 0.09 eV (7.4%), where the percentages are of those energies' mean size. Its outer atoms shift off their symmetric places, in patterns that lie within 0.02 eV a cell of one another. The film is taken to be this form of the crystal, though it may grow in another, or be amorphous.", "method": "Plane-wave PAW DFT in our DFT code. rev-vdW-DF2 made the structures and vibrations, from starts that learned potentials proposed, and r²SCAN+rVV10, optB88-vdW and RPBE are single points on those structures. optB88-vdW is close kin to rev-vdW-DF2, so their agreement shows little. RPBE has no dispersion, so it binds large fragments too weakly, to the slab and to each other. A star marks what is adsorbed. Energies are electronic, with no zero-point energy unless they say so. PET-MAD ran with D3 dispersion. The slab is Mo24Si60, with its lowest 48 atoms held, in a cell of 1.24 nm² by 27.5 Å, with a dipole correction. Its k-mesh is 2×2 shifted for structures and 3×3 for energies, which are extrapolated from a Gaussian smearing of 0.2 eV. Each energy had a search for lower electronic states. rev-vdW-DF2's also tested for a magnet, and the other methods have spin only where it found one. In a bond or a structure the slab's atoms are marked (s) and the layer's (l), and z is from the slab's highest atom under the layer alone. Atoms count as bonded within 1.22 times the sum of their covalent radii plus 0.1 Å, and hollows of different stacking aren't told apart. Wavenumbers are with the slab held still, so by the reduced mass the stretch of a bond to one of its atoms is too low, by up to about half where that atom is much the lighter. The layer is held still too, so the stretch of a heavy atom's bond to one of its light atoms can be several times too low. The layer's copies are spectators, and whatever the equation names is added to them. Every structure has that same count, which stay whole on the slab but are arranged anew, and its energy is taken against the layer alone, as its own search arranged it, which needn't be the lowest way. What is added can squeeze the spectators into the rest of a small cell, which can cost more than on a wide face at this coverage. Only a metal atom that is added, bare or in a complex, may bond to spectators, and not if one of its ligands is their like. Any other bond to one counts as another species, and so as another step. Whether such a layer would form, or last at a process's temperature, isn't tested here. Each reactant and product is at its lowest found, in a cell of its own with the whole layer. But Si2H6* was sought by landing the free molecule, so a lower form may lie behind a barrier. A path may pass through such a form, and the values still count from the given one.", "the_layer_alone_in_rev-vdW-DF2": {"copies_by_their_bonds": {"F to 1 Si": 11, "F to 2 Si": 6, "F to 1 Mo and 1 Si": 4}, "it_rebuilds_the_face": "It moves atoms of the slab by up to about 1.4 Å."}, "search": "The learned potential PET-MAD began 36 scans and 80 guesses with the bonds half made, tried tops in 64 further arrangements of the spectators, and refined the lowest. DFT tried 1 of its lowest paths, and a lower one may exist. Moves between sites, of the spectators too, are taken to be faster than the step.", "known_errors": ["Against 15 barriers of small molecules on Ru, Rh, Ir and NiAl, derived from measurements (three are those of functionals that match molecular beams, one of them RPBE), the mean absolute error was 0.41 eV (46% of the mean size) in rev-vdW-DF2, 0.50 (55%) in r²SCAN+rVV10, 0.35 (39%) in optB88-vdW and 0.16 (18%) in RPBE. On average rev-vdW-DF2 put the 7 from the gas 0.56 eV (77%) too low, the 5 splittings on the surface 0.29 eV (31%) too low and the 3 recombinations 0.28 eV (22%) too high. In rev-vdW-DF2, 29 differences between them of over 0.2 eV (0.87 on average) were 58% off, and 86% had the right sign. So rev-vdW-DF2 missed our pass mark (0.2 eV and 25%, with differences under 50% off and 85% right in sign). RPBE met it. Trends between faces are barely tested. No measured case had a halogen, a precursor or a large ligand, or was on Mo or a silicide.", "That check is of clean faces. Among spectators only two values were checked, water's binding among O on Ru and CO's barrier to burning among O on Rh (with 0.44 of a layer, against the measured 0.5), and the mean absolute error was 0.18 eV (20% of the mean size) in rev-vdW-DF2, 0.33 (37%) in r²SCAN+rVV10, 0.18 (21%) in optB88-vdW and 0.27 (30%) in RPBE. These are too few for a pass.", "A lower arrangement may exist. A fragment that is no step's reactant has seldom had such a start.", "Of 161 random states and tops on covered faces, a search twice as long from another seed found one lower by over 0.1 eV for 29 (18%), by 1.12 eV at most, and only a higher one for 25. It found one for 1 of the 2 that had none.", "In 14 random cases with no spin in the narrower cells, VASP's r²SCAN+rVV10 gave the saddles' heights over their two ends within 0.008 eV of this program's on average (1.0% of their mean size), and 0.04 eV at worst."], "outcome": "On the lowest proposed path DFT couldn't converge this step's saddle, so the barrier is only an estimate, which may be too high or too low. The top is no stationary point: DFT relaxed it with its reacting coordinates held where PET-MAD's path was highest, and with springs on any other bond within the adsorbate that was about to part. ", "top_above_the_reactants_eV": {"clean": {"rev-vdW-DF2": 0.57, "r²SCAN+rVV10": 0.52, "optB88-vdW": 0.67, "RPBE": 0.73}}, "top_above_the_free_molecule_eV": {"clean": {"rev-vdW-DF2": 0.18, "r²SCAN+rVV10": 0.14, "optB88-vdW": 0.2, "RPBE": 0.94}}, "top_above_the_products_eV": {"clean": {"rev-vdW-DF2": 1.86, "r²SCAN+rVV10": 1.97, "optB88-vdW": 1.94, "RPBE": 2.08}}, "reaction_energy_eV": {"covered": {"rev-vdW-DF2": 1.05, "r²SCAN+rVV10": 0.75, "optB88-vdW": 0.86, "RPBE": 1.97, "range": "1.22 eV, 105% of their mean size (0.30 eV without RPBE)", "signs": "agree"}, "clean": {"rev-vdW-DF2": -1.29, "r²SCAN+rVV10": -1.45, "optB88-vdW": -1.28, "RPBE": -1.35}}, "in_rev-vdW-DF2": {"apart": {"Si2H6*": "it lies clear of the slab", "SiH3*": "Si to 1 Si"}, "at_the_top": {"bonds_to_the_slab_Å": {"H4–Si(s)": [1.78]}, "own_bonds_Å": {"Si1–H2": 1.5, "Si1–H3": 1.5, "Si1–H4": 1.59, "Si5–H6": 1.48, "Si5–H7": 1.48, "Si5–H8": 1.48}, "bader_charge_e": 0.28, "bader_charges_e": {"Si1": 1.79, "H2": -0.6, "H3": -0.6, "H4": -0.61, "Si5": 2.15, "H6": -0.62, "H7": -0.6, "H8": -0.64}, "work_function_eV": {"the_layer_alone": 6.63, "with_it": 5.25}, "moment_of_the_cell_μB": 0.0, "wavenumbers_cm-1": "108i 51 66 83 96 146 169 243 260 280 393 520 543 612 822 875 899 919 1630 2117 2160 2187 2244 2268", "to_the_nearest_spectators_Å": ["H4–F(l) 2.61", "H7–F(l) 2.61", "H3–F(l) 2.83"]}}, "notes": ["The top's structure and vibrations were found without spin. Its single point has spin, which lowers it by 0.03 eV in rev-vdW-DF2.", "The two faces' tops are bound in unlike ways, so their difference includes a change of path.", "In RPBE the reactant lies above the free molecule at this structure, so barriers and rates from that state mean little there."], "notes_on_the_results": {"doubts": ["Si2H6*, with the layer, moves an atom of the slab by about 1.37 Å, so it doesn't simply lie on the face as that was cut.", "SiH3*, with the layer, moves an atom of the slab by about 1.49 Å, so it doesn't simply lie on the face as that was cut.", "The top, with the layer, moves an atom of the slab by about 1.99 Å, so it doesn't simply lie on the face as that was cut."]}, "run_times": ["a search for a fragment's layers with the learned potential PET-MAD (113 atoms): 2,383 s on 16 vCPUs (AMD EPYC).", "anneals by molecular dynamics, and relaxations with a learned potential, and not DFT (105 atoms): 128 s on one shared H100.", "relaxations with a learned potential, and not DFT (105 atoms): 2 s on one shared H100.", "rev-vdW-DF2 relaxation of a slab in our DFT code, 5 runs (105 atoms): 60 to 172 s each on 16 vCPUs (AMD EPYC, Intel Xeon).", "rev-vdW-DF2 single point on a slab in our DFT code, with a search for lower electronic states, 4 runs (105 to 113 atoms): 61 to 488 s each on 16 vCPUs (AMD EPYC, Intel Xeon).", "a search for a fragment's poses with the learned potential PET-MAD (92 atoms): 175 s on 16 vCPUs (AMD EPYC).", "a search for a step's saddles with the learned potential PET-MAD, 2 runs (92 to 113 atoms): 747 to 2,154 s each on 16 vCPUs (AMD EPYC).", "a search for a fragment's poses among spectators with the learned potential PET-MAD (113 atoms): 1,017 s on 16 vCPUs (AMD EPYC).", "rev-vdW-DF2 search for a saddle and its ends in our DFT code, with the learned potential PET-MAD choosing the steps (113 atoms): 464 s on 16 vCPUs (Intel Xeon).", "r²SCAN+rVV10 single point on a slab in our DFT code, with a search for lower electronic states (105 atoms): 158 s on 16 vCPUs (AMD EPYC).", "optB88-vdW single point on a slab in our DFT code, with a search for lower electronic states (105 atoms): 97 s on 16 vCPUs (Intel Xeon).", "RPBE single point on a slab in our DFT code, with a search for lower electronic states (105 atoms): 61 s on 16 vCPUs (Intel Xeon).", "r²SCAN+rVV10 single point on a slab in our DFT code, with a search for lower electronic states (113 atoms): 517 s on 32 vCPUs (AMD EPYC).", "optB88-vdW single point on a slab in our DFT code, with a search for lower electronic states (113 atoms): 124 s on 32 vCPUs (AMD EPYC).", "RPBE single point on a slab in our DFT code, with a search for lower electronic states (113 atoms): 88 s on 32 vCPUs (AMD EPYC).", "rev-vdW-DF2 force constants of an adsorbate by finite differences in our DFT code, 2 runs (113 atoms): 434 to 610 s each on 16 vCPUs (Intel Xeon)."]}